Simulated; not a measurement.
{"formula": "AgZn2AlSe4", "space_group": "I-42m", "property": "point defect", "of": {"defect": "Li on Zn's site"}, "method": {"name": "r²SCAN supercell at one k-point, searched from several starting structures in PBEsol, corrected for its size, and set against HSE06's band edges", "program": "VASP 6.6.1, with our DFT code for the band edges and the permittivity, and pydefect 0.10.1 for the correction", "known_error": "Twenty-four acceptors' levels were 0.26 eV from measured ones on average, and mostly too deep, and localised holes were up to 0.8 eV too deep; formation energies were 0.5 eV off for Schottky and Frenkel pairs, nearly all in halides, and a like calculation of neutral oxygen vacancies was 0.8 eV off."}, "notes": ["Charges from +1 to −1 were calculated, in a supercell of 48 atoms whose images lie 10.8 Å apart. There, at one mean-value k-point, away from Γ, VASP relaxed eight defect structures with PBEsol, and then, with r²SCAN, the best at each charge that the defect held. A relaxation stops, often at its first step in the second functional, once it is predicted to gain under 4 meV more in the first or 8 meV in the second, and that gain is counted. One that runs out of steps may have up to 50 meV left. The size correction (after Kumagai and Oba) uses a static permittivity of 9.0 to 9.3 by axis.", "Only the nearest neighbours are listed, so longer bonds may be left out.", "The remaining notes are on the crystal's structure and ground state.", "r²SCAN puts Cu's and Ag's filled d levels too high, so such a compound's gap is typically 0.6 to 1.1 eV too narrow, and can close."], "caution": "Some of these results are doubtful; see the notes after them.", "values": {"host_band_gap_eV": 2.21, "stable_charges": [0, -1], "further_charges_may_be_stable": true, "transition_levels": [{"charges": "0/-1", "above_valence_band_eV": 0.49, "below_conduction_band_eV": 1.72}], "formation_energy_with_fermi_level_at_valence_band_top_eV": {"0": 0.64, "-1": 1.13}, "formation_energy_with_fermi_level_in_mid_gap_eV": 0.03, "growth_for_these_energies": {"favours_the_defect": "most", "chemical_potentials_from_elements_at_0_K_eV": {"Li": -2.31, "Zn": -1.67}, "in_equilibrium_with": ["the phases into which the crystal would decompose, in its place", "solid ZnSe from the Materials Project", "solid AgAlSe₂ from the Materials Project", "solid AgSe₂ (structure by analogy)", "solid Ag₉AlSe₆ from the Materials Project", "solid LiAgAl₂Se₄ from OQMD"]}, "unpaired_electrons": {"0": 1, "-1": 0}}, "structure": {"cell": {"a": 5.813, "c": 11.202}, "sites": [["Ag", "2a", 0, 0, 0], ["Zn", "4d", 0, 0.5, 0.25], ["Al", "2b", 0, 0, 0.5], ["Se", "8i", 0.2328, 0.2328, 0.3714]], "relaxed_in": "r²SCAN", "starting_structure": "a calculated one, made by putting other elements into a structure from the Materials Project or the Crystallography Open Database and relaxing it with the learned potential PET-OMat"}, "ground_state": {"method": "r²SCAN", "program": "our DFT code", "energy_above_hull_meV_per_atom": 10, "magnetic_order": "none"}, "notes_on_the_results": {"notes": ["Aligned by the mean electrostatic potential, HSE06's valence-band top lies 0.39 eV below r²SCAN's, and its conduction-band bottom 0.17 eV above r²SCAN's, whose gap is 1.65 eV with the supercell's settings. Unless it is said below, a deep level stays put while those edges move, so its depth changes by that edge's shift.", "At the level (0/−1) the hole is localised on and around one Ag (one with 4 Se neighbours), though it is at the point of spreading. Its energy is taken from the orbital that it empties, in the distorted cell with that orbital filled, since r²SCAN would spread it out, and moves with the valence-band top from r²SCAN to HSE06. In our tests holes that spread this far over their neighbours came out 0.2 to 0.3 eV too deep in a cell of the usual size. It isn't known whether the defect can turn positive, since no starting structure put a second hole into the first one's distortion.", "At a charge of −1, it has 4 Se at 2.49 to 2.52 Å, where Zn had 4 Se at 2.47 Å. At a charge of 0 the defect has the localised hole. 25% of its orbital is on one Ag, with 41% in all on three Se, up to 6.1 Å away. The Ag's 4 bonds to Se, of 2.60 to 2.64 Å, change by between −0.04 and +0.01 Å.", "These energies put the crystal 10 meV per atom above its competing phases of other formulas, which is within the functional's error, so it is taken as level with them, which narrows the chemical potentials' range or fixes them.", "The following capture's numbers are only for information, and aren't settled, since the carrier is loosely trapped, and in GaN such a one's emission came out 0.8 eV too low. At a charge of 0 the defect can capture an electron from the conduction-band bottom, which frees 1.72 eV. The atoms then move, by 2.1 amu^½ Å in mass-weighted distance, and give 0.20 eV to phonons, so the emission peaks at 1.52 eV. Of that relaxation, 0.09 eV is the correction for the cell's size, mostly for the ions' polarisation beyond it. The motion and its forces are only those within the cell. By the forces that set off that motion, the phonons' mean energy is 29 meV, and so the Huang–Rhys factor is 6.9. That makes the band 0.18 eV wide at half its height in the cold, and 0.25 eV at 300 K. The two states' parabolas cross 2.9 eV up, which is the classical barrier to capture without light. Any error in HSE06's gap passes into these energies.", "With the Fermi level less than 1.08 eV below the conduction-band bottom its energy is below zero, so it would form until it had pushed the Fermi level back."]}, "run_times": {"this_property": ["Our DFT code, r²SCAN single point (8 atoms, 75 k-points): 8 s on 4 vCPUs (Intel Xeon Platinum 8488C).", "Our DFT code, HSE06 single point with band energies (8 atoms, 75 k-points, bands at 3 k-points): 44 s on 16 vCPUs (Intel Xeon).", "Our DFT code, r²SCAN single point with band energies (8 atoms, 5×5×5 k-mesh, bands at 4 k-points): 10 s on 4 vCPUs (Intel Xeon).", "Our DFT code, r²SCAN DFPT Γ-point phonons, permittivity and Born charges with their ground state (8 atoms, 75 k-points, 7×7×7 k-mesh for the density and further k-points of its own for the field's response): 45 s on 16 vCPUs (AMD EPYC).", "pydefect, finite-size charge corrections, 12 runs: 2 to 3 s each on 4 vCPUs (AMD EPYC), summing to 25 s.", "Its runs, timed or not, include those on the perfect crystal, and any on an element, but not those behind its hull of competing phases."]}}